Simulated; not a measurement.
{"formula": "LiClO4·3H2O", "space_group": "P6_3mc", "property": "band gap", "method": {"name": "HSE06, without phonons or spin–orbit coupling, but for the values that name the coupling", "program": "dft"}, "values": {"band_gap_eV": 7.75, "gap_type": "direct", "valence_top_at": "Γ", "conduction_bottom_at": "Γ", "least_direct_gap_eV": 7.75, "band_gap_with_spin_orbit_eV": 7.75}, "structure": {"cell": {"a": 7.566, "c": 5.254}, "sites": [["Li", "2a", 0, 0, 0], ["H", "12d", 0.0653, 0.3345, 0.2561], ["Cl", "2b", "1/3", "2/3", 0.7268], ["O", "2b", "1/3", "2/3", 0.4525], ["O", "6c", 0.1227, 0.8773, 0.2499], ["O", "6c", 0.4375, 0.5625, 0.8218]], "relaxed_in": "r²SCAN+rVV10", "starting_structure": "a measured one from the Crystallography Open Database"}, "ground_state": {"method": "r²SCAN+rVV10", "program": "dft", "energy_above_hull_meV_per_atom": 10, "band_gap_eV": 6.35, "magnetic_order": "none"}, "notes_on_the_results": {"notes": ["The valence bands are as high at M, to within 0.01 eV.", "Spin–orbit coupling doesn't change the gap in r²SCAN on this structure, and so is taken not to change HSE06's.", "The remaining notes are on the crystal's structure and ground state.", "Its volume ends 7% smaller than in the measured structure from which it began. The calculation leaves out thermal and zero-point expansion."], "on_the_method": {"known_error": "In our tests on 19 crystals other than halides to which it gave over 6 eV, HSE06 missed the measured gap, mostly an edge of absorption, by 0.65 eV on average, and was usually too narrow."}}, "run_times": {"this_property": ["HSE06 single point with band energies (30 atoms, 36 k-points, bands at 2 k-points): 32 s on 16 vCPUs (AMD EPYC).", "r²SCAN single point, 2 runs (30 atoms): 9 s (45 k-points) and 20 s (175 k-points) on 4 vCPUs (AMD EPYC).", "r²SCAN single point with band energies (30 atoms, 45 k-points, bands at 36 k-points): 7 s on 16 vCPUs (AMD EPYC).", "r²SCAN single point with band energies (30 atoms, 45 k-points, bands at 6 k-points): 7 s on 4 vCPUs (AMD EPYC).", "r²SCAN+SOC single point with band energies (30 atoms, 45 k-points, with a search for the band edges over many further k-points): 45 s on 16 vCPUs (AMD EPYC).", "Together these used 25 vCPU-minutes.", "Of these, the runs added for a study of the band edges with spin–orbit coupling (methods run: r²SCAN, r²SCAN+SOC) used 16 vCPU-minutes.", "A calculation may also rest on runs that weren't added for it."]}}